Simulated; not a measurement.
{"formula": "CrTi2S4", "space_group": "C2/m", "property": "relaxed structure and formation energy", "method": {"name": "r²SCAN", "program": "dft", "known_error": "On magnetic metals in our tests, it missed measured formation enthalpies by 0.08 eV per atom and volumes by 2% on average. Its competing phases and elements may have used any of our builds. Put on one zero, their energies agreed within 0.13 meV per atom in nine of ten, but about one magnetic run in fifty ended in another state."}, "notes": ["A learned potential took the relaxation's first steps, and DFT finished it. No distortion of lower symmetry was looked for, except any that an order of spins or orbitals brings, so the crystal may be unstable against one.", "The hull is built from a list of measured and predicted phases of these elements, in the same method. Most of those were relaxed by a learned potential and then loosely by DFT, which in a few left the potential's cell as it was.", "In our tests the cohesive energies of 22 transition metals missed by 0.4 eV per atom on average, and a compound carries its elements' errors in proportion.", "The states at the Fermi level are averaged over about 0.1 eV.", "A label such as S1 counts that element's sites, in the structure's order.", "Our list of phases has no other structure of this formula, so none was compared.", "Without a U, r²SCAN can turn an insulating sulfide or selenide with moments into a metal, as r²SCAN did GaV₄S₈ in our tests, though most such metals had no gap in HSE06 either.", "r²SCAN can give a metal moments that are too large, or that the real one lacks, and can choose the wrong order."], "structure": {"cell": {"a": 13.146, "b": 3.436, "c": 5.944, "beta": 117.51}, "sites": [["Cr", "2a", 0, 0, 0], ["Ti", "4i", 0.2576, 0, 0.2446], ["S", "4i", 0.1216, 0, 0.7921], ["S", "4i", 0.371, 0, 0.7103]], "relaxed_in": "r²SCAN", "before_relaxation": {"source": "a calculated one from the Alexandria database", "space_group": "C2/m", "cell": {"a": 12.924, "b": 3.257, "c": 5.922, "beta": 117.24}, "sites": [["Cr", "2a", 0, 0, 0], ["Ti", "4i", 0.2564, 0, 0.2411], ["S", "4i", 0.1147, 0, 0.7937], ["S", "4i", 0.3779, 0, 0.711]]}}, "values": {"formation_energy_eV_per_atom": -1.445, "energy_above_hull_meV_per_atom": 3, "cohesive_energy_eV_per_atom": 4.97, "band_gap_eV": 0.0, "states_at_fermi_level_per_eV_per_atom": 0.31, "unenhanced_sommerfeld_coefficient_mJ_per_K2_per_mol_of_atoms": 0.73, "density_g_per_cm3": 3.85, "volume_Å3_per_atom": 17.01, "magnetic_order": "antiferromagnetic", "kind_of_order_is_decided_in_this_method": true, "net_moment_μB_per_formula_unit": 0.0, "dimensions_of_bonding": 3, "is_polar": false, "nearest_neighbours_Å": {"Ti–S": 2.42, "Cr–S": 2.43}, "neighbours": {"Cr": "6 S (2 at 2.43 and 4 at 2.47 Å) and 2 Ti at 3.01 Å [CrS₆ octahedron]", "Ti": "6 S at 2.42 to 2.51 Å and 1 Cr at 3.01 Å [TiS₆ octahedron, angles 86 to 94°]", "S1": "3 Ti (2 at 2.42 and 1 at 2.45 Å) and 1 Cr at 2.43 Å", "S2": "3 Ti (1 at 2.46 and 2 at 2.51 Å) and 2 Cr at 2.47 Å"}, "shortest_distances_of_other_pairs_Å": {"Ti–Ti": 3.3, "Cr–Cr": 3.44}, "lowest_mixture_of_other_formulas": [{"formula": "Ti3S4", "space_group": "P6_3/m", "share_of_atoms": 0.667, "formation_energy_eV_per_atom": -1.663, "structure_is_by_analogy": true}, {"formula": "Cr3S4", "space_group": "C2/m", "share_of_atoms": 0.333, "formation_energy_eV_per_atom": -1.019, "structure_is_from": "the Materials Project"}], "energy_above_that_mixture_meV_per_atom": 3}, "notes_on_the_results": {"notes": ["Through its 6 S, Cr shares faces with 2 Ti, edges with 2 Cr, and corners with 12 Ti. Through its 6 S, Ti shares a face with 1 Cr, edges with 6 Ti, and corners with 6 Cr.", "The formation energy is relative to antiferromagnetic bcc Cr, ω-Ti (lower in r²SCAN than its usual form) and orthorhombic S₈.", "The relaxed crystal is itself among the listed phases, one built by analogy."]}, "run_times": {"relaxation_and_ground_state": ["The learned potential PET-OMat, first guess at the structure, which DFT may not use (7 atoms): 10 s on 4 vCPUs (Intel Xeon).", "r²SCAN single point (7 atoms, 80 k-points, spin-polarised): 10 s on 4 vCPUs (AMD EPYC).", "r²SCAN single point, 13 runs (spin-polarised): from 7 s (7 atoms, 480 k-points, light settings) to 46 s (28 atoms, 108 k-points, light settings) on 16 vCPUs (AMD EPYC), summing to 3.2 min.", "r²SCAN relaxation, 2 runs (spin-polarised): 17 s (7 atoms, 384 k-points, 6 steps) and 17 s (14 atoms, 180 k-points, 5 steps) on 16 vCPUs (AMD EPYC).", "r²SCAN single point with band energies (14 atoms, 360 k-points, bands at 260 k-points, spin-polarised): 39 s on 16 vCPUs (AMD EPYC).", "Together these used 71 vCPU-minutes."]}}